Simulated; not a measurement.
{"formula": "PbGe4O9", "space_group": "P321", "property": "spin–orbit splittings at the band edges", "method": {"name": "r²SCAN with spin–orbit coupling", "program": "dft", "known_error": "In our tests on 11 semiconductors with no atom heavier than tellurium, r²SCAN's split-off energies were typically 5% under the measured ones (in Carrier and Wei, arXiv:cond-mat/0403409), while its gaps are usually too narrow, and its spin splittings have had only one test against measurement (Sakano et al., arXiv:1205.3005)."}, "notes": ["The bands, and so the gap, were made self-consistent with spin–orbit coupling, with no atom moved.", "Coordinates of k are in the reciprocal axes of the conventional cell.", "The remaining notes are on the crystal's structure and ground state.", "The gap in r²SCAN is typically 20 to 30% too narrow, by our tests.", "With spin–orbit coupling a gap in r²SCAN is usually too narrow, so it needn't be nearer the real one than the gap without."], "caution": "The crystal's structure or ground state is in some doubt; see the notes after the results.", "values": {"r²SCAN_gap_without_the_coupling_eV": 4.12, "r²SCAN_gap_with_the_coupling_eV": 3.74, "valence_top_at": "near k = (0, 0, 0.38)", "conduction_bottom_at": "A", "valence_spin_splitting_meV": 12, "conduction_spin_splitting_meV": 0, "conduction_spin_splitting_coefficient_α_eV_Å": 0.05}, "structure": {"cell": {"a": 11.427, "c": 4.765}, "sites": [["Pb", "3e", 0.3263, 0, 0], ["Ge", "1a", 0, 0, 0], ["Ge", "2d", "1/3", "2/3", 0.1113], ["Ge", "3f", 0.8196, 0, 0.5], ["Ge", "6g", 0.1493, 0.6587, 0.6021], ["O", "3f", 0.5124, 0, 0.5], ["O", "6g", 0.0608, 0.1537, 0.2374], ["O", "6g", 0.1084, 0.7837, 0.7065], ["O", "6g", 0.1803, 0.5793, 0.882], ["O", "6g", 0.2501, 0.5115, 0.333]], "relaxed_in": "r²SCAN", "starting_structure": "a measured one from the Crystallography Open Database"}, "ground_state": {"method": "r²SCAN", "program": "dft", "energy_above_hull_meV_per_atom": 23, "magnetic_order": "none"}, "notes_on_the_results": {"notes": ["Without the coupling, neither edge is a threefold level that lies clear of the other bands, so no split-off energy is given.", "Spins at the valence edge: the band's two branches lie 12 meV apart. The edge lies 0.165 Å⁻¹ from A, where time reversal makes them meet, and 27 meV higher than the band there. That is more than the splitting, so the edge has been moved by something else, and no linear coefficient describes it. Close to A the band's branches part by 2αk, with α of 0.27 eV Å along [0 0 1] and next to nothing across it, which doesn't count as the edge's.", "Spins at the conduction edge: the band's two branches lie within 1 meV of each other. Near A they part by 2αk, with a linear coefficient α of 0.05 eV Å across [0 0 1] and next to nothing along it. The spins point towards the point or away from it, in a radial pattern. Their component along any one axis makes up at most 50% of their squared length, with each direction of k weighted by its splitting squared. Rashba's pattern makes up 0% of the spins' squared length, with the same weights.", "The remaining notes are on the crystal's structure and ground state.", "The ground state's band edges weren't searched for again with spin–orbit coupling, so its gap with that may be too wide."]}, "run_times": {"this_property": ["r²SCAN+SOC single point with band energies (42 atoms, 20 k-points, with a search for the band edges over many further k-points): 2.7 min on 16 vCPUs (AMD EPYC)."]}}